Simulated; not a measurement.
{"material": "amorphous Al₀.₅Y₀.₅O₁.₀₉N₀.₂₇ on GaN", "family": "amorphous insulators on GaN and silicon carbide", "design": {"channel": "GaN", "host": "Y", "guest": "Al", "share": 0.5, "nitrogen": 0.2}, "what": "one cell of amorphous Al₀.₅Y₀.₅O₁.₀₉N₀.₂₇", "formula": "Al23Y23N12O51", "method": "Quenched from the melt with the learned potential PET-MAD, which also gave the vibrations, and relaxed with its cell in r²SCAN (our DFT code). The gap with vibrations is from one snapshot, so its difference from the gap at rest is noisy. A gap is at Γ. It passes over one filled level for every 20 anions, and up to as many empty ones that are spread over fewer than ten atoms. The optical permittivity is from r²SCAN in VASP.", "check_against_measurements": {"summary": "Barriers for holes were compared with 18 photoemission values from three groups, mostly of simple oxides on GaN. A change of insulator within one group's values was 0.63 eV off, against 1.03 eV for predicting no change, but among the metal oxides alone it was hardly better than predicting no change. Barriers for electrons failed the same check (1.6 eV off, no better than no change), and oxynitrides, the interface's own dipole and the other properties are unchecked.", "properties": {"barrier for holes": {"bar": "missed, with an error in a change of 0.63 eV, where 0.5 was allowed and predicting no change gives 1.03", "least_change_taken_as_resolved": "0.65 eV"}}, "failed": {"barrier for electrons": "an error in a change of 1.63 eV, against a bar of 0.50 and 1.60 for predicting no change"}}, "known_limit": "Against 12 measured cases on GaN and SiC, ten of this method's conduction edges were within about 0.8 eV, as often high as low. MgO's was about 3 eV too low, and that of an oxide of Al and Ti 1.5 eV too high. So a change in the barrier for electrons between insulators was no better than predicting none.", "caveats": ["By our own rule, a cell is partly crystallised if its cations' strongest Bragg peak is over half a perfect crystal's. Glassy ones have 0.15 to 0.4 of it, and some lie between.", "The hybrid's gaps of these glasses can miss those of real films by about 2 eV either way. Silica's is 9.9 eV against a measured 8.9 (Afanas'ev and Stesmans, 2000), and MgO's barriers on GaN are 2.3 eV for holes and 0.1 for electrons, against a measured 1.2 and 2.8 (Supardan and colleagues, 2019)."], "quench_ps": 13.8, "partly_crystallised": false, "density_g_cm3": 3.975, "optical_permittivity_zz": 3.581, "gap_ev": {"r2scan": 2.962, "hse06": 3.783, "dielectric_dependent_pbe0": 4.75, "dielectric_dependent_pbe0_with_vibrations": 4.677}, "cations": {"Al": {"anions_around": 4.087, "median_bond_angstrom": 1.815}, "Y": {"anions_around": 6.043, "median_bond_angstrom": 2.305}}, "largest_force_left_ev_angstrom": 0.039, "structure_from_learned_potential": {"lattice_angstrom": [[11.519, 0.0, 0.0], [0.0, 11.519, 0.0], [0.0, 0.0, 11.519]], "sites_fractional": [["Al", 0.0943, 0.1574, 0.2377], ["Y", 0.4145, 0.5539, 0.8531], ["Al", 0.4046, 0.1583, 0.3148], ["O", 0.3963, 0.4642, 0.0367], ["O", 0.4832, 0.7564, 0.8263], ["O", 0.5736, 0.6076, 0.9766], ["Y", 0.9029, 0.289, 0.3897], ["O", 0.3342, 0.2822, 0.2634], ["O", 0.2159, 0.4921, 0.5586], ["Al", 0.196, 0.3939, 0.6764], ["O", 0.9716, 0.2007, 0.5744], ["O", 0.5895, 0.9387, 0.8997], ["Y", 0.0711, 0.4556, 0.8944], ["O", 0.8054, 0.3263, 0.7616], ["Al", 0.1245, 0.0151, 0.8522], ["Al", 0.2784, 0.6311, 0.5678], ["O", 0.1028, 0.5226, 0.1067], ["O", 0.3372, 0.1037, 0.4449], ["Al", 0.4746, 0.7564, 0.6732], ["Al", 0.7225, 0.4234, 0.6496], ["Y", 0.3214, 0.7791, 0.1059], ["O", 0.9381, 0.6304, 0.1887], ["O", 0.4502, 0.17, 0.0067], ["O", 0.712, 0.6858, 0.2604], ["O", 0.0422, 0.4482, 0.3685], ["O", 0.3931, 0.8817, 0.6369], ["O", 0.4681, 0.1248, 0.7423], ["Al", 0.7078, 0.5896, 0.882], ["O", 0.5692, 0.0226, 0.4898], ["Y", 0.8724, 0.7703, 0.3318], ["O", 0.2525, 0.0949, 0.8761], ["O", 0.7296, 0.7452, 0.8898], ["N", 0.9404, 0.1625, 0.1904], ["O", 0.1542, 0.0159, 0.2038], ["Y", 0.3943, 0.9516, 0.8242], ["Y", 0.348, 0.25, 0.8256], ["Y", 0.2505, 0.3997, 0.134], ["O", 0.8855, 0.6809, 0.5082], ["O", 0.3669, 0.9263, 0.0117], ["O", 0.9224, 0.9122, 0.2021], ["O", 0.7508, 0.0728, 0.7369], ["Y", 0.576, 0.0128, 0.0903], ["O", 0.7748, 0.1577, 0.454], ["Al", 0.0076, 0.1907, 0.0451], ["Y", 0.29, 0.0897, 0.0771], ["N", 0.5925, 0.4477, 0.1772], ["O", 0.0668, 0.6976, 0.3495], ["O", 0.538, 0.2173, 0.3739], ["N", 0.3105, 0.7185, 0.4348], ["Y", 0.6369, 0.2122, 0.784], ["Al", 0.1616, 0.7504, 0.9206], ["O", 0.7836, 0.8914, 0.4726], ["Y", 0.7709, 0.7209, 0.6472], ["Al", 0.0776, 0.5615, 0.2687], ["Al", 0.6541, 0.1055, 0.379], ["N", 0.6949, 0.5577, 0.7299], ["O", 0.9579, 0.3019, 0.9501], ["Al", 0.8295, 0.0429, 0.1767], ["Y", 0.4638, 0.1926, 0.5668], ["O", 0.426, 0.479, 0.4105], ["Al", 0.5851, 0.7832, 0.9425], ["N", 0.178, 0.8675, 0.8224], ["O", 0.2906, 0.671, 0.9527], ["Y", 0.5459, 0.3254, 0.0327], ["Y", 0.7809, 0.9396, 0.8695], ["N", 0.6861, 0.0437, 0.2432], ["N", 0.12, 0.7934, 0.0765], ["O", 0.7819, 0.4047, 0.3071], ["Y", 0.1533, 0.1213, 0.5492], ["Al", 0.8171, 0.3455, 0.916], ["O", 0.7031, 0.2588, 0.9587], ["O", 0.7797, 0.0191, 0.0318], ["Al", 0.9261, 0.3242, 0.6565], ["O", 0.1141, 0.2135, 0.3797], ["O", 0.0425, 0.6444, 0.9149], ["O", 0.6073, 0.3185, 0.6172], ["Al", 0.6333, 0.8824, 0.4752], ["Al", 0.1592, 0.7684, 0.4442], ["Y", 0.773, 0.5224, 0.1703], ["Al", 0.5757, 0.7525, 0.238], ["Al", 0.0525, 0.9321, 0.1213], ["Al", 0.033, 0.6596, 0.0713], ["O", 0.4995, 0.3632, 0.8495], ["O", 0.5701, 0.8173, 0.0961], ["N", 0.0427, 0.4169, 0.7091], ["Y", 0.068, 0.8518, 0.6715], ["Al", 0.3661, 0.6015, 0.3385], ["O", 0.0399, 0.0368, 0.9851], ["N", 0.4432, 0.6611, 0.2126], ["Y", 0.5968, 0.4014, 0.3617], ["N", 0.8473, 0.4129, 0.5495], ["N", 0.2754, 0.2649, 0.6229], ["O", 0.2358, 0.5256, 0.2866], ["O", 0.1353, 0.696, 0.5852], ["Al", 0.4998, 0.5541, 0.1115], ["Y", 0.2422, 0.3703, 0.4131], ["O", 0.3892, 0.6281, 0.6684], ["O", 0.4169, 0.0427, 0.2218], ["O", 0.6014, 0.785, 0.5921], ["Y", 0.8502, 0.044, 0.5887], ["O", 0.252, 0.4275, 0.8219], ["O", 0.5421, 0.8332, 0.3634], ["Y", 0.9997, 0.538, 0.536], ["Y", 0.3822, 0.9119, 0.4509], ["O", 0.8828, 0.8662, 0.7107], ["O", 0.7983, 0.4915, 0.9655], ["O", 0.1523, 0.9153, 0.4934], ["O", 0.0665, 0.0425, 0.7098], ["N", 0.1535, 0.2385, 0.0971]]}, "structure_after_r2scan": {"lattice_angstrom": [[11.608, -0.029, 0.219], [-0.029, 11.423, 0.063], [0.219, 0.063, 11.501]], "sites_fractional": [["Al", 0.093, 0.1571, 0.2389], ["Y", 0.4144, 0.554, 0.8524], ["Al", 0.4061, 0.1611, 0.3151], ["O", 0.3991, 0.4664, 0.0387], ["O", 0.4855, 0.7579, 0.8228], ["O", 0.5746, 0.6095, 0.9713], ["Y", 0.9015, 0.2929, 0.39], ["O", 0.3375, 0.2835, 0.2584], ["O", 0.2123, 0.495, 0.559], ["Al", 0.1961, 0.3949, 0.6782], ["O", 0.9683, 0.1909, 0.5745], ["O", 0.5926, 0.9407, 0.8972], ["Y", 0.0659, 0.4524, 0.8959], ["O", 0.8038, 0.3212, 0.763], ["Al", 0.1335, 0.0153, 0.8588], ["Al", 0.274, 0.6353, 0.5687], ["O", 0.1021, 0.5225, 0.1114], ["O", 0.3375, 0.1085, 0.4475], ["Al", 0.4699, 0.7585, 0.6702], ["Al", 0.7266, 0.4196, 0.6493], ["Y", 0.3144, 0.7738, 0.111], ["O", 0.9373, 0.6287, 0.194], ["O", 0.4556, 0.1637, 0.0082], ["O", 0.7106, 0.6833, 0.2606], ["O", 0.044, 0.4491, 0.372], ["O", 0.392, 0.8853, 0.6347], ["O", 0.4659, 0.1252, 0.7419], ["Al", 0.7094, 0.588, 0.8775], ["O", 0.5673, 0.022, 0.4867], ["Y", 0.8699, 0.7657, 0.3324], ["O", 0.2609, 0.0916, 0.8857], ["O", 0.7313, 0.7457, 0.8781], ["N", 0.9414, 0.1607, 0.1937], ["O", 0.1515, 0.0135, 0.2071], ["Y", 0.3979, 0.9508, 0.8272], ["Y", 0.3452, 0.2515, 0.8258], ["Y", 0.249, 0.4009, 0.1329], ["O", 0.8807, 0.6761, 0.508], ["O", 0.3715, 0.9209, 0.0186], ["O", 0.9194, 0.9111, 0.2029], ["O", 0.7471, 0.0728, 0.7324], ["Y", 0.5793, 0.012, 0.0887], ["O", 0.7699, 0.1597, 0.4488], ["Al", 0.0097, 0.1893, 0.0472], ["Y", 0.2947, 0.0866, 0.0832], ["N", 0.5941, 0.4496, 0.1745], ["O", 0.0672, 0.7009, 0.3505], ["O", 0.5373, 0.2209, 0.3715], ["N", 0.3062, 0.7227, 0.432], ["Y", 0.632, 0.209, 0.7874], ["Al", 0.1649, 0.7487, 0.923], ["O", 0.7784, 0.8879, 0.4679], ["Y", 0.7672, 0.7259, 0.6467], ["Al", 0.079, 0.5638, 0.2718], ["Al", 0.6518, 0.1084, 0.3753], ["N", 0.6985, 0.5554, 0.7264], ["O", 0.9531, 0.2984, 0.9542], ["Al", 0.8292, 0.0422, 0.1749], ["Y", 0.4647, 0.1946, 0.5673], ["O", 0.4208, 0.4804, 0.4095], ["Al", 0.5873, 0.7831, 0.9373], ["N", 0.1843, 0.8675, 0.8256], ["O", 0.291, 0.6684, 0.9562], ["Y", 0.5416, 0.3245, 0.0351], ["Y", 0.784, 0.9426, 0.8655], ["N", 0.6846, 0.0444, 0.2403], ["N", 0.1183, 0.7924, 0.0782], ["O", 0.7794, 0.4071, 0.3083], ["Y", 0.1539, 0.123, 0.5501], ["Al", 0.8147, 0.3406, 0.9162], ["O", 0.6978, 0.2562, 0.961], ["O", 0.7866, 0.0196, 0.0285], ["Al", 0.9273, 0.3163, 0.6582], ["O", 0.1162, 0.2156, 0.3777], ["O", 0.0441, 0.6435, 0.9181], ["O", 0.6099, 0.3167, 0.6191], ["Al", 0.6293, 0.8802, 0.47], ["Al", 0.1554, 0.7726, 0.4454], ["Y", 0.7737, 0.5221, 0.1668], ["Al", 0.5779, 0.7527, 0.2343], ["Al", 0.0518, 0.9321, 0.1234], ["Al", 0.0323, 0.6583, 0.0743], ["O", 0.4956, 0.3621, 0.8513], ["O", 0.5838, 0.816, 0.0917], ["N", 0.0421, 0.4083, 0.7124], ["Y", 0.073, 0.8589, 0.6776], ["Al", 0.3645, 0.6043, 0.3373], ["O", 0.044, 0.0359, 0.9898], ["N", 0.4451, 0.6632, 0.2101], ["Y", 0.594, 0.4071, 0.3593], ["N", 0.8538, 0.4069, 0.5508], ["N", 0.278, 0.2679, 0.6233], ["O", 0.2367, 0.5299, 0.2845], ["O", 0.1312, 0.6994, 0.5882], ["Al", 0.5023, 0.5561, 0.1091], ["Y", 0.243, 0.3727, 0.4131], ["O", 0.3822, 0.6313, 0.6684], ["O", 0.4164, 0.0387, 0.2292], ["O", 0.5983, 0.781, 0.5877], ["Y", 0.841, 0.0417, 0.5781], ["O", 0.2489, 0.4292, 0.8229], ["O", 0.5404, 0.8318, 0.3604], ["Y", 0.9987, 0.5375, 0.5398], ["Y", 0.3822, 0.9159, 0.4456], ["O", 0.8858, 0.873, 0.7025], ["O", 0.799, 0.4904, 0.9609], ["O", 0.1487, 0.9201, 0.4947], ["O", 0.0839, 0.0493, 0.7187], ["N", 0.1547, 0.2382, 0.0948]]}, "run_times": ["r²SCAN and HSE06 on the channel's crystal in our DFT code (4 atoms): 11 s on 16 vCPUs (Intel Xeon).", "melt, quench and vibrations of the glass with PET-MAD, 6 runs (109 atoms): 2,263 to 2,664 s each on 4 vCPUs (AMD EPYC).", "r²SCAN relaxation of the glass in our DFT code, 6 runs (109 atoms): 154 to 628 s each on 16 vCPUs (AMD EPYC, Intel Xeon).", "levels of the glass in our DFT code, once with HSE06 and twice with dielectric-dependent PBE0, 6 runs (109 atoms): 159 to 283 s each on 16 vCPUs (AMD EPYC).", "melt and quench of the insulator on the channel with PET-MAD, 10 runs (294 atoms): 724 to 4,471 s each on 16 vCPUs (AMD EPYC, Intel Xeon).", "r²SCAN relaxation of the stack in our DFT code, 10 runs (384 atoms): 407 to 1,516 s each on 16 vCPUs (AMD EPYC, Intel Xeon)."]}